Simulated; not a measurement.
{"material": "amorphous N₅₃Si₄₂O₅ at 2.909 g/cm³", "nominal_atomic_percent": {"N": 53.0, "O": 5.0, "Si": 42.0}, "how_its_cells_were_made": "Learned potentials (NEPs) cooled 6 melts of about 100 atoms (starting temperature 4700 to 5700 K) at 33 to 40 K/ps, at the stated density. Of several coolings of each, the amorphous one of lowest energy was annealed by the learned potential PET-MAD. The amorphous ones were 1 from NEP89 and 5 from the NEP fitted to PBEsol. VASP, in r²SCAN+rVV10 without spin, then relaxed each glass's atoms at 0 K. Springs hindered gas molecules from forming while it was hot. The density is an input. So fast a quench leaves far more dangling bonds than a real film has, and the composition may really crystallise or unmix.", "cell": "Number 3 of 6. One cell's values scatter about the glass's.", "atoms_in_the_cell": {"N": 52, "O": 5, "Si": 41}, "structure": {"method": "A learned potential's quench, last relaxed in r²SCAN+rVV10 by our DFT code.", "cubic_cell_side_angstrom": 10.381, "positions_angstrom": {"N": [[3.51, 9.84, 10.11], [8.05, 6.37, 1.04], [10.32, 1.42, 2.77], [6.98, 3.01, 8.28], [4.46, 9.67, 7.2], [8.03, 9.95, 2.2], [7.69, 2.76, 5.6], [5.29, 4.69, 7.1], [5.36, 1.85, 6.19], [5.59, 6.66, 5.37], [9.07, 0.39, 4.95], [0.47, 6.04, 7.76], [0.49, 7.78, 5.83], [7.55, 2.51, 2.95], [1.42, 10.31, 5.63], [5.17, 3.79, 4.59], [9.9, 10.23, 7.38], [7.42, 3.86, 0.38], [6.74, 7.96, 3.25], [3.6, 7.52, 1.41], [9.86, 3.48, 1.16], [2.43, 1.93, 1.05], [8.16, 8.31, 5.66], [1.16, 3.43, 9.07], [9.79, 5.31, 9.69], [6.24, 8.45, 0.2], [9.44, 4.01, 3.82], [5.08, 2.96, 1.42], [2.07, 8.69, 8.04], [5.93, 9.65, 4.83], [0.04, 9.06, 3.51], [6.47, 5.29, 2.84], [2.9, 6.38, 6.65], [0.17, 2.62, 5.93], [9.1, 6.6, 3.73], [1.34, 5.97, 2.74], [2.05, 3.17, 3.62], [7.14, 0.32, 7.1], [5.37, 5.69, 0.27], [2.85, 3.24, 6.53], [6.5, 1.39, 3.19], [2.43, 1.03, 8.47], [2.48, 6.15, 9.52], [5.16, 10.12, 1.97], [0.85, 5.05, 5.22], [0.52, 0.78, 10.2], [7.43, 6.1, 8.67], [6.76, 1.06, 0.25], [3.02, 4.59, 1.2], [3.9, 3.16, 9.26], [3.65, 5.74, 3.6], [8.53, 4.82, 6.83]], "O": [[9.02, 1.92, 9.38], [2.28, 0.34, 3.15], [4.58, 7.15, 8.2], [2.63, 8.32, 3.93], [8.62, 9.63, 9.78]], "Si": [[5.5, 0.1, 6.3], [0.98, 9.12, 6.82], [4.56, 3.38, 6.17], [3.61, 3.14, 0.49], [5.26, 5.44, 4.06], [6.93, 2.0, 6.92], [1.05, 5.19, 9.16], [5.71, 1.38, 1.61], [2.78, 7.08, 2.9], [0.04, 0.94, 5.87], [1.58, 3.46, 5.35], [9.13, 3.7, 5.58], [6.54, 8.03, 4.94], [1.61, 9.56, 4.07], [3.34, 9.96, 8.31], [0.01, 5.46, 3.71], [6.73, 6.74, 10.21], [2.64, 2.73, 8.28], [7.41, 9.8, 0.52], [2.89, 7.17, 8.2], [3.66, 6.01, 0.43], [6.52, 2.73, 4.35], [7.63, 6.6, 2.7], [0.18, 2.54, 10.2], [1.67, 1.75, 2.63], [9.16, 5.76, 8.15], [6.92, 4.69, 7.71], [9.39, 0.01, 3.2], [4.64, 6.26, 6.77], [1.25, 6.29, 6.28], [4.57, 8.93, 0.82], [6.06, 4.42, 1.31], [8.82, 4.83, 0.56], [7.38, 2.44, 9.81], [2.28, 0.7, 10.2], [8.36, 9.91, 6.26], [9.25, 2.78, 2.65], [9.58, 7.95, 4.65], [2.54, 4.66, 2.82], [6.46, 9.76, 3.14], [9.65, 0.3, 9.14]]}}, "density": {"method": "It's an input.", "g_per_cm3": 2.91}, "pressure": {"method": "The static pressure at that density, in r²SCAN+rVV10 by our DFT code.", "known_error": "It was within 1.5 GPa of VASP's in 19 films. It depends on the quench, and isn't a prediction of a deposited film's stress.", "gpa": -3.7}, "thermal_conductivity": {"method": "Calculated by the harmonic theory of Allen and Feldman, in r²SCAN+rVV10 without spin, by our plane-wave PAW DFT code. That relaxed the cell's atoms again at its volume, to 0.003 eV/Å, and found its force constants by perturbation theory, at 500 eV and the k-point (¼, ¼, ¼). They were interpolated to 4×4×4 wavevectors, with the long-ranged forces of the Born charges. A mode's diffusivity sums its couplings to the others by the heat flux, and we gave that sum's delta function a Gaussian's standard deviation of 1.9 meV, which is four spacings of the lower half of the modes. The modes have Bose–Einstein statistics, and the structure is frozen at every temperature. Anharmonicity, the long free paths of sound waves, any electrons' heat and a film's interfaces are left out.", "known_error": "It failed its check, and can read far too low. For 17 films of silicon nitride, silicon and carbon at room temperature, it gave a median 0.7 of the measured value, and 0.4 to 1.0 for eight in ten. It told them apart no better than one constant does. Hydrogenated silicon came out at a third of the measured value, and a bulk diamond-like carbon at under a tenth. Three carbon films read 0.8 to 1.5 at room temperature, and 0.4 to 0.9 at 100 K.", "cautions": ["Some of these results are doubtful; see the notes after them."], "at_300_k_w_per_m_k": 1.33, "along_x_y_and_z_at_300_k_w_per_m_k": [1.3, 1.49, 1.21], "by_temperature_w_per_m_k": {"100 K": 0.464, "150 K": 0.767, "200 K": 1.01, "250 K": 1.19, "300 K": 1.33, "400 K": 1.52, "500 K": 1.64, "600 K": 1.72}, "notes_on_the_results": {"cautions": ["In this cell, halving or doubling the Gaussian changes the value at 100 K by 18%."]}}, "dielectric_response": {"method": "Perturbation theory in r²SCAN+rVV10 by our DFT code, on a shifted 2×2×2 mesh, with the ions' part from the harmonic modes at Γ. One soft mode can dominate that part in a cell.", "known_error": "These weren't checked against measurements, and defect levels in a quenched cell's gap can inflate them. In 16 cells the electronic constant was a median 7% above that of a method in VASP, and the static one 11%.", "electronic_dielectric_constant": 3.95, "static_dielectric_constant": 8.61, "mean_born_charges_e": {"N": -2.38, "O": -1.99, "Si": 3.26}}, "run_times": ["r²SCAN+rVV10 relaxation, perturbation theory with a field and Allen–Feldman sums in our DFT code (98 atoms): 538 s on 16 vCPUs (AMD EPYC)."]}